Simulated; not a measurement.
{"formula": "Y4Zr3O12", "space_group": "P-1", "property": "point defect", "of": {"defect": "Zr on Y's site", "site": ["Y", "2i", 0.3871, 0.6996, 0.8659]}, "method": {"name": "HSE06 supercell at one k-point, with the atoms held where r²SCAN left them after a search in PBEsol, and corrected for its size", "program": "VASP 6.6.1, with our DFT code for the band gap and the permittivities, and pydefect 0.10.1 for the correction", "known_error": "This sort of defect wasn't checked systematically, but donors' levels deeper than 0.1 eV were 0.3 eV from measured ones on average, and anion vacancies' 0.5 eV."}, "notes": ["Where Zr has a partly filled d or f shell, its levels are less sure, since its structures and spins come from semilocal functionals, and a hybrid too can misplace such a shell.", "Only the nearest neighbours are listed, so longer bonds may be left out.", "The remaining notes are on the crystal's structure and ground state.", "The gap in r²SCAN is typically 20 to 30% too narrow, by our tests."], "caution": "Some of these results are doubtful; see the notes after them.", "structure": {"cell": {"a": 6.318, "b": 6.37, "c": 6.552, "alpha": 99.88, "beta": 98.48, "gamma": 99.61}, "sites": [["Y", "2i", 0.3027, 0.1345, 0.6097], ["Y", "2i", 0.3871, 0.6996, 0.8659], ["Zr", "1a", 0, 0, 0], ["Zr", "2i", 0.1518, 0.6025, 0.3301], ["O", "2i", 0.0224, 0.6788, 0.8823], ["O", "2i", 0.0787, 0.9126, 0.3046], ["O", "2i", 0.1716, 0.4303, 0.5746], ["O", "2i", 0.3138, 0.0662, 0.9406], ["O", "2i", 0.4114, 0.8115, 0.5657], ["O", "2i", 0.4137, 0.5837, 0.1795]], "relaxed_in": "r²SCAN", "starting_structure": "a calculated one from the Materials Project"}, "values": {"host_band_gap_eV": 5.83, "stable_charges": null, "transition_levels": [{"charges": "+1/-1", "above_valence_band_eV": null, "below_conduction_band_eV": null}, {"charges": "-1/-2", "above_valence_band_eV": null, "below_conduction_band_eV": null}, {"charges": "-2/-3", "above_valence_band_eV": null, "below_conduction_band_eV": null}]}, "ground_state": {"method": "r²SCAN", "program": "our DFT code", "energy_above_hull_meV_per_atom": 0, "magnetic_order": "none"}, "notes_on_the_results": {"notes": ["Charges from +1 to −3 were calculated, in a supercell of 76 atoms whose images lie 9.7 Å apart. There, at one mean-value k-point, away from Γ, VASP relaxed 20 defect structures with PBEsol, and then, with r²SCAN, the best at each charge that the defect held. A relaxation stops, often at its first step in the second functional, once it is predicted to gain under 4 meV more in the first or 8 meV in the second, and that gain is counted. One that runs out of steps may have up to 50 meV left. The size correction (after Kumagai and Oba) uses a static permittivity of 17 to 22 by axis. Of two sites it is on the one that is lowest at a charge of +1, by 0.05 eV in PBEsol. Its other charges were started only there, and on another site its levels may differ.", "VASP then ran HSE06 on six of the defect's structures and on the perfect cell, with the atoms held. Those are the states that were stable in r²SCAN or might become so, with any other spin that lay lowest in PBEsol but that neither of the two could hold, and the hybrid hasn't tested any other charge. The valence-band top is the perfect cell's highest level, moved by r²SCAN's step from its k-point to the true top, and the gap of 5.8 eV is HSE06's by our DFT code.", "As the Fermi level rises through the gap, the defect's charge seems to go from +1 to −1, then −2, then −3. (+1/−1) isn't settled: at a charge of 0, the study in r²SCAN, with self-interaction taken out, traps its electron, and the hybrid binds it less than that study does, and by under 0.6 eV if at all, on a structure from that study. Whatever that state's energy, the charges +1 and −1 cross 5.19 eV above the valence-band top and 0.64 eV below the conduction-band bottom, so the donor level is at least that deep. The charge of −1 may not be stable at all, since the state at a charge of 0 may lie lower. (−1/−2) isn't settled, and came out 5.35 eV above the valence-band top and 0.48 eV below the conduction-band bottom. (−2/−3) isn't settled, and came out 5.36 eV above the valence-band top and 0.46 eV below the conduction-band bottom.", "Counting from the valence-band top, the study from r²SCAN's energies, in the same gap, has (+1/0) at 5.02 eV; (0/−2) at 5.25 eV; (−2/−3) at 5.32 eV. That study's energy at a charge of 0 isn't plain r²SCAN's, whose self-interaction tends to spread a carrier. The trapped electron's energy is taken from its orbital, as calculated in the same structure without that carrier.", "At a charge of +1, it has 7 O at 2.10 to 2.31 Å, where Y had 7 O at 2.22 to 2.44 Å. At a charge of −1, it has 5 O at 2.07 to 2.35 Å, where Y had 7 O at 2.22 to 2.44 Å (of which 2 O are now 2.78 Å away), and lies 0.5 Å off the site. At a charge of −2, with one unpaired electron and 46% of the atoms' spin on two Zr, it has 6 O at 2.07 to 2.41 Å, where Y had 7 O at 2.22 to 2.44 Å (of which 1 O is now 2.65 Å away), and lies 0.3 Å off the site. At a charge of −3, it has 7 O at 2.06 to 2.63 Å, where Y had 7 O at 2.22 to 2.44 Å, and lies 0.3 Å off the site.", "With self-interaction taken out, the study in r²SCAN traps an electron 0.81 eV from the conduction-band bottom, at a charge of 0. Methods can differ by half an eV or more on such a carrier, even on one structure.", "These further numbers aren't settled. A state at a charge of 0 isn't counted, since a carrier is bound less than in r²SCAN with its self-interaction taken out. If it is counted, then by HSE06's own states, at +1, 0, −1, −2 and −3, the metastable (+1/0) lies 0.50 eV below the conduction-band bottom.", "HSE06 often makes so wide a gap too narrow, by a few tenths of an eV or, in the widest, by over 2 eV, so levels may lie further from one edge or both than is given, and one just inside the true gap may be missed."]}, "run_times": {"this_property": ["Our DFT code, r²SCAN single point (19 atoms, 48 k-points): 14 s on 4 vCPUs (Intel Xeon).", "Our DFT code, HSE06 single point with band energies (19 atoms, 3×3×3 k-mesh, bands at 8 k-points): 1.9 min on 16 vCPUs (Intel Xeon).", "Our DFT code, r²SCAN single point with band energies (19 atoms, 100 k-points, bands at 4 k-points): 33 s on 4 vCPUs (Intel Xeon Platinum 8488C).", "Our DFT code, r²SCAN DFPT Γ-point phonons, permittivity and Born charges with their ground state (19 atoms, 48 k-points, further k-points of its own for the field's response): 32 s on 16 vCPUs (AMD EPYC).", "pydefect, finite-size charge corrections, 33 runs: 2 to 4 s each on 4 vCPUs (AMD EPYC), summing to 80 s.", "Its runs, timed or not, include those on the perfect crystal, and the semilocal search for the defect's structures."]}}